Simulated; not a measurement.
{"formula": "CsN3", "space_group": "I4/mcm", "property": "orbital make-up of the electronic states", "method": {"name": "r²SCAN, with Löwdin's projections of the states", "program": "our DFT code", "known_error": "In our tests on 61 crystals, our DFT code and VASP agreed within 0.05 eV on a centre and 1 point on a share nine times in ten, but another choice of orbitals often changes a share by 10 to 60% of itself, and typically moves a centre by 0.1 eV, or by 0.3 for an early metal's d and 0.7 for a metal's p."}, "notes": ["Our DFT code projects the states on free atoms' orbitals, made orthogonal by Löwdin's method, and our own script averages over energy, so counts and shares are approximate.", "A shell's centre is the mean energy of the middle 80% of its filled states, over all its element's atoms, and its marks are the means around their 10% and 90% points. Its count includes its share of the bonds, so a formally empty shell has one too.", "What a shell has below the lowest energy that is counted, as in the 2s bands of N, O and F, is left out, so its count can be short.", "Energies are from the valence-band top, and states are counted down to −12 eV, or −17 for Cs 5p. A shell may have gaps between its marks, so its centre is a mean and needn't be a level. Weight in a distant band can pull a mark far out, and the centre too.", "The shares of the highest filled and the lowest empty state are means over any states that are degenerate with them. Those within 0.3 eV can differ, since a flatter band nearby can outweigh that state.", "The empty d shell of Cs isn't projected on, so the other atoms' shares take in part of that weight.", "These states are calculated without spin–orbit coupling, which would split Cs 5p.", "The remaining notes are on the crystal's structure and ground state.", "r²SCAN makes azides too stable beside N₂. So an azide can seem stable though the real one would release energy by giving off N₂.", "The gap in r²SCAN is typically 20 to 30% too narrow, by our tests."], "caution": "Some of these results are doubtful; see the notes after them.", "values": {"filled_shells": {"Cs 5p": {"electrons_per_atom": 6.0, "centre_eV": -7.12, "lower_mark_eV": -7.7, "upper_mark_eV": -6.0}, "N 2p": {"electrons_per_atom": 3.3, "centre_eV": -3.8, "lower_mark_eV": -7.0, "upper_mark_eV": -0.1}}, "shares_within_0.3_eV_of_the_valence_band_top_percent": {"N 2p": 97, "the rest": 3}, "shares_within_0.3_eV_of_the_conduction_band_bottom_percent": {"N 2p": 43, "the rest": 57}, "shares_of_the_highest_filled_state_percent": {"N 2p": 99, "the rest": 1}, "shares_of_the_lowest_empty_state_percent": {"N 2p": 60, "the rest": 40}}, "structure": {"cell": {"a": 6.573, "c": 8.089}, "sites": [["Cs", "4a", 0, 0, 0.25], ["N", "4d", 0, 0.5, 0], ["N", "8h", 0.1267, 0.6267, 0]], "relaxed_in": "r²SCAN", "starting_structure": "a measured one from the Crystallography Open Database"}, "ground_state": {"method": "r²SCAN", "program": "our DFT code", "energy_above_hull_meV_per_atom": 0, "magnetic_order": "none"}, "notes_on_the_results": {"notes": ["The highest energy at which Cs 5p holds most of the states is −6.65 eV, with no empty range between that and the next filled states.", "The rest of the states lies in shells that aren't named, such as most elements' outer s, or in no orbital, as between the atoms. At the conduction-band bottom it is so large that the named shells are a poor description. Most metals' empty p shells aren't projected on, so their neighbours' counts and shares take in part of that weight."]}, "run_times": {"this_property": ["Our DFT code, r²SCAN single point with density of states (8 atoms, 6×6×6 k-mesh, 12×12×12 k-mesh for the density of states): 10 s on 16 vCPUs (AMD EPYC)."]}}